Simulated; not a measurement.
{"subject": "Diffusion of one Pd adatom at a close-packed step of Nb(110)", "series": ["Adatoms at a close-packed step of Nb(110), in which the adatom changes", "Pd adatoms at a close-packed step of metals' bcc (110) faces, in which the substrate's metal changes"], "substrate": "The cell has Nb₈₀ and one adatom, in 11.33 × 12.24 Å at 90°, and is 25.0 Å high. It was cut from the bcc crystal (a = 3.271 Å in PBEsol), with close-packed rows along x, and its lowest 40 atoms are held. The slab is the vicinal (5 4 1) face, whose straight steps have no kinks and lie only four or five rows apart. The clean slab was relaxed in each semilocal method, also from one random shake, which found nothing lower by over 0.02 eV. No other reconstruction was tried, whatever the real face does.", "method": {"PBEsol": "Plane-wave PAW in the DFT code, with a cutoff of 420 eV (the middle of a smooth one), 3 × 3 k-points centred on Γ, Gaussian smearing of 0.15 eV extrapolated to zero, and a dipole correction. Sites and saddles were run without spin, unless a test of each found a lower magnetic state. Each site and saddle is converged to 0.03 eV/Å on DFT's own forces, and each saddle's DFT curvature along its path is negative or nearly zero, unless a doubt says otherwise. Forces had an SCF tolerance of 1e-6 eV an atom, which is looser than the default. Each energy had the default, and the program's search for lower electronic states. In a magnetic slab that search keeps the order of the slab's moments.", "r²SCAN+rVV10": "Converged in the same way at its own lattice constant (+0.7%), with a cutoff of 450 eV. Its points began at PBEsol's, and it had no search of its own for other sites or paths.", "RPBE": "Converged in the same way at its own lattice constant (+1.8%), with a cutoff of 420 eV. Its points began at PBEsol's, and it had no search of its own for other sites or paths.", "search": "The learned potential PET-MAD-S v1.6.0 and then PET-OMAD-S v1.0.0, corrected to this case's 42 PBEsol points, proposed the structures. From 26 unlike places it found 4 sites and traced 5 paths between sites, and 2 exchanges with one surface atom, of which DFT followed the lowest if it came within about 0.6 eV of the hops. Every energy here is DFT's, but which sites a saddle joins, and the stability of each point in other directions, rest on that corrected potential.", "left_out": "The energies have no zero-point or thermal part, and no spin–orbit coupling. The cell is neutral, and the surface has no defects but those named."}, "known_errors": ["Against 5 measured barriers along steps, r²SCAN+rVV10's median error is 35% (0.27 eV), and against 10 measured Ehrlich–Schwoebel barriers it is 0.15 eV (120% of their mean size), with 0.68 eV the worst. PBEsol's are 39% and 136%, and RPBE's 30% and 98%. Always guessing the median measured value would err by 18% and 0.05 eV (44%), so both miss our marks. It was noticed afterwards that one measured descent probably counts from a trap at the step's brink. Counted so, r²SCAN+rVV10's median error falls to 0.10 eV (85%), which still misses. Real steps have kinks, at which descent can be easier. On flat faces, mostly of metals, r²SCAN+rVV10's barriers have a median error of 26% against 87 measurements, which misses our mark of 20%.", "Against 26 measured adsorption energies of metal atoms, nearly all on metals, r²SCAN+rVV10's median error is 26% (0.53 eV; always guessing the measured median gives 15%), and it binds too strongly in 21. That misses our mark of 10%.", "A harder search from other starts, begun on another potential, was made for 7 random cases of this sort (1 slower one had not ended, and may do worse). It changed none of 27 barriers by over 0.03 eV, and 1 more had a value in only one of the searches. Rearranged structures are only met by chance, and it met one over 0.1 eV below the usual search's lowest in none of those cases.", "In 4 random cases at steps, one more layer with a finer k-mesh and more vacuum changed barriers by a mean of 0.02 eV (4% of their mean size) and at most 0.05 eV, and adsorption energies by a mean of 0.01 eV (1% or less of their mean size) and at most 0.01 eV. It changed one case's Ehrlich–Schwoebel barriers by more, from +0.09 to -0.06 eV by a hop, and from -0.07 to -0.16 by exchange. Wider terraces weren't tried. "], "meanings": "An adsorption energy is from the clean slab and the free atom, and is negative where the atom binds. The terrace's hop runs along the step, between the first and second rows behind the edge's own. A barrier for descending counts from the lowest site at the brink, or from the terrace's if the brink has none. An Ehrlich–Schwoebel barrier is the descent's saddle less that of the terrace's hop. In an exchange the adatom takes the place of an atom of the edge, and pushes it out to the step's foot. Exchange on the terrace and along the foot isn't covered, though on some (100) faces it is the terrace's easier move.", "doubts": ["Some of these results are doubtful; see the notes after them."], "energies_eV": {"barrier for hopping on the terrace": {"PBEsol": 0.457, "r²SCAN+rVV10": 0.451, "RPBE": 0.411}, "barrier for hopping along the step's foot": {"PBEsol": 0.46, "r²SCAN+rVV10": 0.447, "RPBE": 0.405}, "barrier for descending by a hop": {"PBEsol": 1.033, "r²SCAN+rVV10": 1.026, "RPBE": 0.878}, "Ehrlich–Schwoebel barrier, by a hop": {"PBEsol": 0.717, "r²SCAN+rVV10": 0.751, "RPBE": 0.594}, "barrier for descending by exchange": {"PBEsol": 0.797, "r²SCAN+rVV10": 0.764, "RPBE": 0.905}, "Ehrlich–Schwoebel barrier, by exchange": {"PBEsol": 0.481, "r²SCAN+rVV10": 0.488, "RPBE": 0.62}, "energy at the step's foot, from the terrace": {"PBEsol": -0.517, "r²SCAN+rVV10": -0.476, "RPBE": -0.347}, "adsorption energy at the step's foot": {"PBEsol": -5.488, "r²SCAN+rVV10": -5.492, "RPBE": -4.329}}, "agreement_between_methods": ["The barrier for hopping along the step's foot spans 0.055 eV among these 3 methods, or 13% of their mean size.", "The adsorption energy at the step's foot spans 1.163 eV among these 3 methods, or 23% of their mean size.", "Of descent by a hop and descent by exchange, descent by a hop is lower in RPBE, while descent by exchange is lower in PBEsol and r²SCAN+rVV10.", "They agree on the sign of each energy that more than one of them gives."], "rates_per_second": {"about": "At 25, 100, 250 and 400 °C, for crossing one copy of that saddle from the site that its barrier counts from, by transition-state theory with no tunnelling or recrossing. Every method takes PBEsol's prefactors, which treat the adatom alone, on a held slab, as a quantum harmonic oscillator. The prefactors haven't been checked against measurements, and an error of 0.1 eV in a barrier changes a rate 49-fold at 25 °C and 5.6-fold at 400 °C.", "hopping on the terrace": {"prefactor": "1.5e12, 1.5e12, 1.5e12, 1.5e12 (from vibrations of 1.5, 2.9 and 5.0 THz at the site, and 2.8 and 5.0 THz across the saddle)", "PBEsol": "2.9e4, 1.0e6, 6.0e7, 5.7e8", "r²SCAN+rVV10": "3.6e4, 1.2e6, 6.9e7, 6.4e8", "RPBE": "1.7e5, 4.3e6, 1.7e8, 1.3e9", "fastest_over_slowest": "6, 4.2, 2.8, 2.2"}, "hopping along the step's foot": {"prefactor": "2.1e12, 2.1e12, 2.1e12, 2.1e12 (from vibrations of 2.1, 2.6 and 4.5 THz at the site, and 2.6 and 4.5 THz across the saddle)", "PBEsol": "3.6e4, 1.3e6, 7.9e7, 7.6e8", "r²SCAN+rVV10": "5.9e4, 1.9e6, 1.0e8, 9.5e8", "RPBE": "3.0e5, 7.2e6, 2.7e8, 2.0e9", "fastest_over_slowest": "8.5, 5.5, 3.4, 2.6"}, "descending by a hop": {"prefactor": "1.6e12, 1.6e12, 1.6e12, 1.6e12 (from vibrations of 1.5, 2.8 and 5.0 THz at the site, and 2.6 and 4.9 THz across the saddle)", "PBEsol": "5.6e-6, 1.8e-2, 1.8e2, 3.0e4", "r²SCAN+rVV10": "7.4e-6, 2.3e-2, 2.1e2, 3.4e4", "RPBE": "2.3e-3, 2.3e0, 5.7e3, 4.3e5", "fastest_over_slowest": "4.2e2, 1.2e2, 31, 14"}, "descending by exchange": {"prefactor": "1.5e12, 1.5e12, 1.5e12, 1.5e12 (assumed to be that for hopping on the terrace, so these rates may be tenfold off or more)", "PBEsol": "5.1e-2, 2.6e1, 3.2e4, 1.6e6", "r²SCAN+rVV10": "1.9e-1, 7.3e1, 6.6e4, 2.9e6", "RPBE": "7.7e-4, 9.1e-1, 2.9e3, 2.5e5", "fastest_over_slowest": "2.4e2, 80, 23, 11"}}, "sites_and_saddles_in_PBEsol": {"terrace site": {"nearest_neighbours_A": "2 Nb at 2.56, 1 Nb at 2.92, 1 Nb at 2.95", "distance_beyond_the_edge's_row_A": -3.85, "height_over_the_edge's_row_A": 2.03, "most_displaced_atom_of_the_slab": "Nb, by 0.07 Å", "adatom's_Bader_charge_e": -0.73, "adatom's_Hirshfeld_moment_muB": 0.0, "change_in_the_work_function_eV": -0.09, "atoms_around_the_adatom_A": "Pd 0.00 0.00 0.00; Nb -0.97 -1.71 -1.64; Nb 1.01 0.99 -2.14; Nb -1.82 0.94 -2.08; Nb 1.85 -1.63 -1.61; Nb 0.01 -0.77 -4.09"}, "saddle on the terrace": {"energy_over_the_terrace_site_eV": 0.457, "nearest_neighbours_A": "1 Nb at 2.51, 1 Nb at 2.52", "distance_beyond_the_edge's_row_A": -3.82, "height_over_the_edge's_row_A": 2.05, "most_displaced_atom_of_the_slab": "Nb, by 0.20 Å", "adatom's_Bader_charge_e": -0.7, "adatom's_Hirshfeld_moment_muB": 0.0, "change_in_the_work_function_eV": -0.08, "adatom's_rough_share_of_the_motion_along_the_path": 0.96, "atoms_around_the_adatom_A": "Pd 0.00 0.00 0.00; Nb 0.50 -1.77 -1.72; Nb -0.50 1.08 -2.22; Nb -2.27 -1.62 -1.61; Nb 2.29 0.96 -2.08; Nb 3.28 -1.68 -1.67; Nb -3.28 0.99 -2.16"}, "site at the brink": {"energy_over_the_terrace_site_eV": 0.141, "nearest_neighbours_A": "1 Nb at 2.56, 1 Nb at 2.57, 1 Nb at 2.91, 1 Nb at 2.93", "distance_beyond_the_edge's_row_A": -1.16, "height_over_the_edge's_row_A": 1.99, "most_displaced_atom_of_the_slab": "Nb, by 0.13 Å", "adatom's_Bader_charge_e": -0.73, "adatom's_Hirshfeld_moment_muB": 0.0, "change_in_the_work_function_eV": -0.04, "atoms_around_the_adatom_A": "Pd 0.00 0.00 0.00; Nb -0.91 -1.65 -1.74; Nb 1.02 1.03 -2.13; Nb -1.82 0.96 -2.07; Nb 1.92 -1.46 -1.67; Nb 0.06 -0.79 -4.08"}, "saddle of the descent by a hop": {"energy_over_the_terrace_site_eV": 1.174, "nearest_neighbours_A": "2 Nb at 2.51", "distance_beyond_the_edge's_row_A": 0.96, "height_over_the_edge's_row_A": 1.76, "most_displaced_atom_of_the_slab": "Nb, by 0.10 Å", "adatom's_Bader_charge_e": -0.6, "adatom's_Hirshfeld_moment_muB": 0.0, "change_in_the_work_function_eV": 0.05, "adatom's_rough_share_of_the_motion_along_the_path": 0.93, "atoms_around_the_adatom_A": "Pd 0.00 0.00 0.00; Nb 1.48 0.61 -1.93; Nb -1.51 0.60 -1.92; Nb 0.47 -1.29 -3.61; Nb 0.46 3.10 -2.26; Nb -0.46 1.35 -4.24"}, "saddle of the descent by exchange": {"energy_over_the_terrace_site_eV": 0.938, "nearest_neighbours_A": "1 Nb at 2.51, 1 Nb at 2.59, 1 Nb at 2.77, 1 Nb at 2.93, 1 Nb at 3.01", "distance_beyond_the_edge's_row_A": -0.61, "height_over_the_edge's_row_A": 0.84, "most_displaced_atom_of_the_slab": "Nb, by 1.73 Å, with its neighbours 1 Nb at 2.49, 1 Pd at 2.51, 1 Nb at 2.53 Å", "adatom's_Bader_charge_e": -0.96, "adatom's_Hirshfeld_moment_muB": 0.0, "change_in_the_work_function_eV": 0.03, "adatom's_rough_share_of_the_motion_along_the_path": 0.55, "atoms_around_the_adatom_A": "Pd 0.00 0.00 0.00; Nb 0.31 -2.42 -0.57; Nb -1.24 1.94 -1.18; Nb 1.79 1.81 -1.10; Nb 0.75 -0.07 -2.83; Nb 2.82 -0.80 -0.68; Nb -2.92 -0.70 -0.78; Nb -2.09 0.02 -3.07; Nb -1.19 -2.71 -2.55; Nb 1.85 -2.70 -2.56"}, "site at the step's foot": {"energy_over_the_terrace_site_eV": -0.517, "nearest_neighbours_A": "1 Nb at 2.54, 1 Nb at 2.74, 1 Nb at 2.77, 1 Nb at 2.91", "distance_beyond_the_edge's_row_A": 2.62, "height_over_the_edge's_row_A": -0.11, "most_displaced_atom_of_the_slab": "Nb, by 0.12 Å", "adatom's_Bader_charge_e": -0.85, "adatom's_Hirshfeld_moment_muB": 0.0, "change_in_the_work_function_eV": 0.03, "atoms_around_the_adatom_A": "Pd 0.00 0.00 0.00; Nb 0.99 0.72 -2.23; Nb -0.90 -1.99 -1.66; Nb -0.95 2.58 -0.33; Nb -1.90 0.69 -2.10; Nb 1.84 2.49 -0.39; Nb 1.93 -1.92 -1.64"}, "saddle along the step's foot": {"energy_over_the_terrace_site_eV": -0.057, "nearest_neighbours_A": "1 Nb at 2.52, 1 Nb at 2.69, 1 Nb at 2.72", "distance_beyond_the_edge's_row_A": 2.67, "height_over_the_edge's_row_A": -0.06, "most_displaced_atom_of_the_slab": "Nb, by 0.18 Å", "adatom's_Bader_charge_e": -0.81, "adatom's_Hirshfeld_moment_muB": 0.0, "change_in_the_work_function_eV": 0.04, "adatom's_rough_share_of_the_motion_along_the_path": 0.94, "atoms_around_the_adatom_A": "Pd 0.00 0.00 0.00; Nb -0.50 0.80 -2.34; Nb 0.59 -1.96 -1.74; Nb 0.48 2.64 -0.40; Nb 2.35 0.74 -2.12; Nb -2.20 -1.89 -1.67; Nb -2.30 2.59 -0.43; Nb -3.29 0.75 -2.19"}}, "clean_surface": {"work_function_eV": {"PBEsol": 4.31, "r²SCAN+rVV10": 4.35, "RPBE": 4.05}, "largest_Hirshfeld_moment_of_an_atom_muB": {"PBEsol": 0.0, "r²SCAN+rVV10": 0.54, "RPBE": 0.13}}, "free_atom": {"moment_muB": {"PBEsol": 0.0, "r²SCAN+rVV10": 0.0, "RPBE": 0.0}}, "notes_on_the_results": {"doubts": ["For the terrace site, saddle on the terrace, site at the step's foot and saddle along the step's foot, the program warned in r²SCAN+rVV10 that it couldn't confirm the electronic state as the lowest.", "The clean slab is magnetic in r²SCAN+rVV10 (up to 0.54 μB on an atom) and RPBE (up to 0.13 μB on an atom), but not in PBEsol. That magnetism may be an error of the functional, which its values then carry."]}, "run_times": ["r²SCAN+rVV10 relaxation of a bulk metal in the DFT code (1 atoms): 10 s on 8 vCPUs (AMD EPYC).", "r²SCAN+rVV10 relaxation of a clean slab (80 atoms): 3,319 s on 16 vCPUs (AMD EPYC).", "PBEsol relaxation of a bulk metal in the DFT code (1 atoms): 8 s on 8 vCPUs (AMD EPYC).", "PBEsol relaxation of a clean slab, 2 runs (80 atoms): 284 to 636 s each on 16 vCPUs (AMD EPYC).", "search for sites and paths on the learned potential PET-MAD-S v1.6.0 (81 atoms): 279 s on 8 vCPUs (AMD EPYC).", "PBEsol single points that steer the search in the DFT code, 8 runs (81 atoms): 12 to 23 s each on one H100.", "search for sites and paths on the learned potential PET-OMAD-S v1.0.0, corrected to the DFT points so far, 2 runs (81 atoms): 318 to 355 s each on 8 vCPUs (AMD EPYC).", "PBEsol points that settle a minimum, and its search for lower states, in the DFT code, 3 runs (81 atoms): 41 to 55 s each on one H100.", "PBEsol points that settle a saddle, and its search for lower states, in the DFT code, 5 runs (81 atoms): 49 to 61 s each on one H100.", "PBEsol single point of a clean slab, with the search for lower states, in the DFT code (80 atoms): 527 s on 16 vCPUs (AMD EPYC).", "PBEsol states of a free atom in the DFT code (1 atoms): 14 s on 8 vCPUs (AMD EPYC).", "PBEsol single points for the adatom's vibrations in the DFT code, 6 runs (81 atoms): 22 to 27 s each on one H100.", "r²SCAN+rVV10 single point of a clean slab, with the search for lower states, in the DFT code (80 atoms): 2,177 s on 16 vCPUs (AMD EPYC).", "r²SCAN+rVV10 states of a free atom in the DFT code (1 atoms): 108 s on 8 vCPUs (AMD EPYC).", "r²SCAN+rVV10 points that settle a minimum, and its search for lower states, in the DFT code, 3 runs (81 atoms): 108 to 127 s each on one H100.", "r²SCAN+rVV10 points that settle a saddle, and its search for lower states, in the DFT code, 4 runs (81 atoms): 81 to 117 s each on one H100.", "RPBE relaxation of a bulk metal in the DFT code (1 atoms): 8 s on 8 vCPUs (AMD EPYC).", "RPBE relaxation of a clean slab, 2 runs (80 atoms): 337 to 969 s each on 16 vCPUs (AMD EPYC).", "RPBE single point of a clean slab, with the search for lower states, in the DFT code (80 atoms): 1,396 s on 16 vCPUs (AMD EPYC).", "RPBE states of a free atom in the DFT code (1 atoms): 18 s on 8 vCPUs (AMD EPYC).", "RPBE points that settle a minimum, and its search for lower states, in the DFT code, 3 runs (81 atoms): 56 to 86 s each on one H100.", "RPBE points that settle a saddle, and its search for lower states, in the DFT code, 4 runs (81 atoms): 55 to 88 s each on one H100."]}